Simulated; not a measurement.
{"formula": "Ba2HgS5", "space_group": "Pnma", "property": "an insulator's quasiparticle gap, as photoemission measures it", "method": {"name": "G₀W₀, starting from the crystal as relaxed in r²SCAN+rVV10", "program": "dft", "settings": {"start": "HSE06"}, "as_run": ["G₀W₀ from HSE06, by the DFT code, on the structure that r²SCAN+rVV10 relaxed in the DFT code, with the screening's full dependence on frequency and without spin–orbit coupling or phonons."], "by_quantity": ["band gap, least direct gap: G₀W₀ from HSE06"], "in_general": "One step of many-body perturbation theory corrects a starting functional's band edges for screened exchange and correlation. Excitons, phonons and spin–orbit coupling, which usually lower absorption edges, are left out. Started from r²SCAN it averaged 0.1 eV above 24 simple solids' measured gaps, and started from HSE06 0.3, scattering by 0.2. From r²SCAN, shallow filled d levels left gaps too narrow, by 1.4 eV in CuCl and 0.5 in ZnO, probably partly because our basis is incomplete. The DFT code calculates the quasiparticle levels. Our own scripts extrapolate them in plane waves and k-points, interpolate the corrections onto the crystal's denser bands, and for heavy atoms may estimate spin–orbit coupling from its effect in r²SCAN."}, "notes": ["G₀W₀ from HSE06, by the DFT code, on the structure that r²SCAN+rVV10 relaxed in the DFT code, with the screening's full dependence on frequency and without spin–orbit coupling or phonons."], "structure": {"cell": {"a": 12.203, "b": 8.611, "c": 8.334}, "sites": [["Ba", "8d", 0.1878, 0.0067, 0.1431], ["Hg", "4c", 0.4915, 0.25, 0.9845], ["S", "4c", 0.1771, 0.25, 0.4448], ["S", "4c", 0.3056, 0.25, 0.9097], ["S", "4c", 0.4725, 0.25, 0.4296], ["S", "8d", 0.068, 0.5499, 0.8024]], "relaxed_in": "r²SCAN+rVV10", "starting_structure": "a measured one from the Crystallography Open Database"}, "values": {"band_gap_by_G₀W₀_from_HSE06_in_eV": 3.52, "least_direct_gap_by_G₀W₀_from_HSE06_in_eV": 3.52, "excess_of_the_least_direct_gap_over_the_band_gap_by_G₀W₀_from_HSE06_in_eV": 0}, "notes_on_the_results": {"notes": ["Band gap by G₀W₀: 3.52 eV, direct, at the zone-boundary point k = (0, 0, 0.5). Here k is in the reciprocal axes of the conventional cell.", "In HSE06, G₀W₀'s two edge states lie 2.69 eV apart. With bare exact exchange in place of HSE06's exchange and correlation they would lie 8.7 eV apart, so screening takes back 5.2 eV. The quasiparticles' weights Z are 0.79 at the top and 0.81 at the bottom.", "Convergence: 8 k-points, with the screening and the empty bands cut off at 100 eV, give an unconverged 3.44 eV. Extrapolating the mesh, from 4 and 8 points, changes that by 0.00 eV. Extrapolating the basis, by runs with harder PAW files and cutoffs of up to 260 eV on a coarser mesh, from r²SCAN, and by a remainder that is fitted to higher cutoffs in small cells, changes it by +0.08 eV. The numerical error is about ±0.06 eV, mostly from the basis.", "Spin–orbit coupling changes r²SCAN's gap by under 0.02 eV."], "on_the_method": {"caveats": ["The numerical error is about ±0.06 eV, mostly from the basis."], "uncertainty_of_the_calculation": {"band gap": "0.06 eV"}}}, "run_times": {"this_calculation": ["G₀W₀@HSE06 quasiparticle energies with their ground state (32 atoms, 4 k-points, 2,128 bands, 100 eV screening cutoff): 2.2 min on 16 vCPUs (AMD EPYC).", "G₀W₀@HSE06 quasiparticle energies with their ground state (32 atoms, 8 k-points, 2,128 bands, 100 eV screening cutoff): 1.8 min on 60 vCPUs (AMD EPYC).", "G₀W₀@r²SCAN quasiparticle energies with their ground state, 2 runs (32 atoms, 1 k-point): 67 s (2,128 bands, 100 eV screening cutoff) and 79 s (2,279 bands, 105 eV screening cutoff) on 4 vCPUs (Intel Xeon).", "G₀W₀@r²SCAN quasiparticle energies with their ground state (32 atoms, 1 k-point, 4,354 bands, 165 eV screening cutoff): 92 s on 16 vCPUs (AMD EPYC).", "G₀W₀@r²SCAN quasiparticle energies with their ground state (32 atoms, 1 k-point, 8,476 bands, 260 eV screening cutoff): 4.3 min on 60 vCPUs (AMD EPYC).", "r²SCAN+rVV10 single point with band energies (32 atoms, 18 k-points, bands at 1 k-point): 10 s on 16 vCPUs (Intel Xeon).", "r²SCAN single point (32 atoms, 18 k-points): 36 s on 4 vCPUs (Intel Xeon).", "r²SCAN single point (32 atoms, 75 k-points): 15 s on 16 vCPUs (AMD EPYC).", "r²SCAN single point with band energies, 3 runs (32 atoms, 18 k-points): from 10 s (bands at 10 k-points) to 35 s (bands at 48 k-points) on 16 vCPUs, summing to 55 s.", "r²SCAN single point with band energies (32 atoms, 18 k-points, bands at 1 k-point): 32 s on 4 vCPUs (Intel Xeon).", "r²SCAN+SOC single point with band energies (32 atoms, 18 k-points, with a search for the band edges over many further k-points): 51 s on 16 vCPUs (AMD EPYC).", "Together these used 8.0 vCPU-hours."]}}